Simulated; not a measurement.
{"material": "amorphous C₈₀H₁₅B₅ at 1.950 g/cm³", "nominal_atomic_percent": {"B": 5.0, "C": 80.0, "H": 15.0}, "how_its_cells_were_made": "Learned potentials (NEPs) cooled 6 melts of about 110 atoms (starting temperature 4000 K) at 35 to 140 K/ps, at the stated density. Of several coolings of each, the amorphous one of lowest energy was annealed by the learned potential PET-MAD. The amorphous ones were 6 from NEP89. VASP, in r²SCAN+rVV10 without spin, then relaxed each glass's atoms at 0 K. Springs hindered gas molecules from forming while it was hot. The density is an input. So fast a quench leaves far more dangling bonds than a real film has, and the composition may really crystallise or unmix.", "cell": "Number 5 of 6. One cell's values scatter about the glass's.", "atoms_in_the_cell": {"B": 5, "C": 88, "H": 17}, "structure": {"method": "A learned potential's quench, last relaxed in r²SCAN+rVV10 by our DFT code.", "cubic_cell_side_angstrom": 9.867, "positions_angstrom": {"B": [[2.99, 7.81, 6.25], [5.91, 3.44, 2.23], [2.5, 7.5, 8.51], [9.71, 2.48, 8.72], [7.22, 6.31, 1.84]], "C": [[6.45, 9.22, 4.04], [1.8, 5.39, 0.01], [5.92, 8.43, 1.06], [6.99, 7.96, 7.44], [8.76, 2.26, 2.67], [1.47, 6.84, 9.58], [2.6, 5.04, 1.13], [6.21, 8.76, 8.43], [1.38, 4.23, 9.27], [0.95, 0.87, 6.19], [1.48, 0.6, 9.03], [1.97, 2.95, 9.5], [7.83, 5.07, 2.58], [5.61, 0.83, 7.12], [8.47, 5.92, 7.78], [1.39, 9.58, 5.29], [1.04, 5.47, 4.96], [2.32, 4.93, 4.7], [8.62, 7.92, 3.36], [4.59, 4.14, 1.95], [2.86, 6.82, 7.23], [6.19, 3.02, 9.19], [6.7, 3.78, 5.64], [9.45, 9.69, 2.09], [8.41, 2.62, 4.01], [2.99, 5.18, 3.5], [5.95, 0.56, 3.52], [6.65, 7.72, 2.1], [7.39, 3.5, 4.4], [5.12, 9.7, 1.21], [7.81, 2.62, 7.62], [0.48, 6.38, 4.05], [6.95, 6.85, 9.39], [2.81, 9.09, 5.55], [8.62, 2.25, 0.06], [5.73, 0.81, 2.19], [6.71, 4.25, 3.32], [5.08, 0.76, 9.74], [3.2, 8.73, 9.22], [5.47, 4.51, 5.34], [2.81, 0.33, 9.18], [0.3, 5.23, 6.15], [2.84, 8.52, 0.8], [8.35, 5.02, 0.16], [5.77, 3.59, 7.93], [9.49, 1.01, 6.51], [7.26, 8.03, 6.09], [8.64, 2.95, 1.4], [1.16, 1.91, 9.07], [4.33, 4.83, 3.16], [1.83, 3.3, 6.46], [7.35, 5.95, 0.42], [5.47, 4.82, 4.0], [8.95, 4.98, 8.73], [5.65, 0.13, 8.42], [8.45, 4.29, 1.4], [7.19, 8.31, 3.22], [8.98, 1.95, 7.42], [5.97, 2.06, 1.61], [6.22, 8.01, 9.66], [7.49, 6.86, 8.14], [1.71, 7.78, 0.89], [9.02, 6.09, 6.49], [4.52, 4.03, 7.53], [3.22, 1.56, 5.62], [4.32, 4.34, 6.21], [5.22, 9.79, 6.0], [1.1, 6.44, 2.77], [3.81, 0.18, 5.6], [3.24, 2.71, 0.18], [9.13, 7.14, 4.37], [0.78, 7.55, 1.98], [0.72, 4.18, 6.96], [2.26, 5.63, 2.41], [3.54, 3.9, 1.04], [9.22, 0.96, 2.5], [3.68, 9.3, 1.78], [8.42, 7.07, 5.64], [7.53, 2.67, 9.04], [6.3, 8.95, 5.39], [2.95, 3.92, 5.6], [9.54, 8.32, 2.32], [1.93, 1.91, 6.29], [0.19, 4.08, 8.38], [3.69, 1.34, 9.62], [6.81, 3.36, 6.96], [5.77, 2.02, 0.26], [3.63, 2.68, 5.0]], "H": [[4.92, 1.66, 7.15], [4.44, 2.71, 4.3], [6.6, 1.22, 6.91], [2.59, 5.79, 7.11], [0.75, 9.7, 8.82], [0.69, 8.76, 5.42], [4.24, 8.58, 9.03], [3.86, 8.71, 2.69], [0.45, 6.92, 9.18], [3.67, 3.95, 8.19], [8.84, 1.98, 4.76], [8.63, 1.16, 0.2], [6.02, 1.4, 4.2], [1.31, 0.05, 4.25], [8.79, 0.3, 6.06], [8.61, 5.24, 3.33], [3.18, 0.35, 2.11]]}}, "density": {"method": "It's an input.", "g_per_cm3": 1.95}, "pressure": {"method": "The static pressure at that density, in r²SCAN+rVV10 by our DFT code.", "known_error": "It was within 1.5 GPa of VASP's in 19 films. It depends on the quench, and isn't a prediction of a deposited film's stress.", "gpa": 3.6}, "thermal_conductivity": {"method": "Calculated by the harmonic theory of Allen and Feldman, in r²SCAN+rVV10 without spin, by our plane-wave PAW DFT code. That relaxed the cell's atoms again at its volume, to 0.003 eV/Å, and found its force constants by perturbation theory, at 500 eV and the k-point (¼, ¼, ¼). They were interpolated to 4×4×4 wavevectors. The long-ranged forces of the Born charges are left out in this cell, where the filled and empty levels at that k-point, which may be a defect's, lie within 0.5 eV, and the levels there are smeared by 0.05 eV. A mode's diffusivity sums its couplings to the others by the heat flux, and we gave that sum's delta function a Gaussian's standard deviation of 2.6 meV, which is four spacings of the lower half of the modes. The modes have Bose–Einstein statistics, and the structure is frozen at every temperature. Anharmonicity, the long free paths of sound waves, any electrons' heat and a film's interfaces are left out.", "known_error": "It failed its check, and can read far too low. For 17 films of silicon nitride, silicon and carbon at room temperature, it gave a median 0.7 of the measured value, and 0.4 to 1.0 for eight in ten. It told them apart no better than one constant does. Hydrogenated silicon came out at a third of the measured value, and a bulk diamond-like carbon at under a tenth. Three carbon films read 0.8 to 1.5 at room temperature, and 0.4 to 0.9 at 100 K.", "at_300_k_w_per_m_k": 1.36, "along_x_y_and_z_at_300_k_w_per_m_k": [1.28, 1.34, 1.47], "by_temperature_w_per_m_k": {"100 K": 0.383, "150 K": 0.663, "200 K": 0.928, "250 K": 1.16, "300 K": 1.36, "400 K": 1.67, "500 K": 1.87, "600 K": 2.01}}, "run_times": ["r²SCAN+rVV10 relaxation, perturbation theory and Allen–Feldman sums in our DFT code (110 atoms): 403 s on 16 vCPUs (AMD EPYC)."]}